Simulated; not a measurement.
{"formula": "Sr2MgPuS5", "space_group": "Cmc2_1", "property": "relaxed structure and formation energy", "method": {"name": "r²SCAN", "program": "dft", "known_error": "On compounds of Pa to Cm in our tests, with or without rVV10, it missed over 50 measured formation enthalpies by 0.07 to 0.08 eV per atom and 147 volumes by 2.2% on average."}, "notes": ["A learned potential took the relaxation's first steps, and DFT finished it. No distortion of lower symmetry was looked for, except any that an order of spins or orbitals brings, so the crystal may be unstable against one.", "The values with spin–orbit coupling rest on a further run, with no atom moved and the spins started along c. All the others leave it out. With Pa to Cm we haven't tested the coupling's effect on the formation energy against measurement, and it can differ much between functionals and between programs.", "The hull is built from a list of measured and predicted phases of these elements, in the same method. Most of those were relaxed by a learned potential and then loosely by DFT, which in a few left the potential's cell as it was.", "In our tests the cohesive energies of Th to Cm missed by up to 1 eV per atom.", "The density takes Pu's mass number as 244.", "A label such as Sr1 counts that element's sites, in the structure's order.", "Our list of phases has no other structure of this formula, so none was compared.", "A partly filled 5f shell has several states in r²SCAN, and a calculation can end in one that is up to 0.1 eV per atom above the lowest, with another gap and another ranking of the magnetic orders.", "The moments on plutonium are the spins alone, without the orbital moment, which opposes the spin and is usually as large or larger. The real moments on plutonium, and their order, may be quite different, or they may vanish. With five 5f electrons plutonium's real moment is about 1 μB at most, and with six it is zero, so a larger spin here doesn't mean a larger real moment.", "Plutonium has no stable isotope, so this crystal is radioactive.", "With spin–orbit coupling a gap in r²SCAN is usually too narrow, so it needn't be nearer the real one than the gap without.", "r²SCAN can choose the wrong magnetic order, or give one to a crystal that really has none."], "caution": "Some of these results are doubtful; see the notes after them.", "structure": {"cell": {"a": 4.102, "b": 16.947, "c": 12.643}, "sites": [["Sr", "4a", 0, 0.1016, 0], ["Sr", "4a", 0, 0.1277, 0.3803], ["Mg", "4a", 0, 0.473, 0.2245], ["Pu", "4a", 0, 0.2139, 0.6685], ["S", "4a", 0, 0.0587, 0.6301], ["S", "4a", 0, 0.2792, 0.0262], ["S", "4a", 0, 0.3047, 0.305], ["S", "4a", 0, 0.3713, 0.6832], ["S", "4a", 0, 0.4972, 0.9083]], "relaxed_in": "r²SCAN", "before_relaxation": {"source": "a calculated one from the Alexandria database", "space_group": "Cmc2_1", "cell": {"a": 4.105, "b": 16.947, "c": 12.69}, "sites": [["Sr", "4a", 0, 0.1012, 0], ["Sr", "4a", 0, 0.128, 0.3752], ["Mg", "4a", 0, 0.4694, 0.2234], ["Pu", "4a", 0, 0.2138, 0.6644], ["S", "4a", 0, 0.0589, 0.6266], ["S", "4a", 0, 0.2799, 0.0242], ["S", "4a", 0, 0.306, 0.2997], ["S", "4a", 0, 0.3711, 0.6814], ["S", "4a", 0, 0.4971, 0.9064]]}}, "values": {"formation_energy_eV_per_atom": -2.041, "energy_above_hull_meV_per_atom": 38, "cohesive_energy_eV_per_atom": 4.63, "band_gap_eV": 0.65, "gap_is_direct": false, "least_direct_gap_eV": 0.81, "density_g_per_cm3": 4.56, "volume_Å3_per_atom": 24.41, "magnetic_order": "ferromagnetic", "kind_of_order_is_decided_in_this_method": false, "net_moment_μB_per_formula_unit": 4.0, "formation_energy_with_spin_orbit_eV_per_atom": -2.051, "band_gap_with_spin_orbit_eV": 0.39, "dimensions_of_bonding": 3, "is_polar": true, "nearest_neighbours_Å": {"Mg–S": 2.38, "Pu–S": 2.67, "Sr–S": 2.95}, "neighbours": {"Sr1": "8 S (6 at 2.95 to 3.18 and 2 at 3.58 Å)", "Sr2": "8 S at 2.97 to 3.37 Å", "Mg": "5 S (4 at 2.38 to 2.69 and 1 at 3.03 Å) [distorted MgS₅ trigonal bipyramid]", "Pu": "6 S (2 at 2.67, 2 at 2.70 and 2 at 2.73 Å) [PuS₆ octahedron, angles 82 to 99°]", "S1": "2 Mg at 2.43 Å, 1 Pu at 2.67 Å and 2 Sr at 3.18 and 3.37 Å", "S2": "2 Pu at 2.73 Å (97° apart) and 3 Sr (1 at 3.03 and 2 at 3.18 Å)", "S3": "2 Pu at 2.70 Å (99° apart), 1 Mg at 3.03 Å and 3 Sr (1 at 3.15 and 2 at 3.58 Å)", "S4": "1 Pu at 2.67 Å, 1 Mg at 2.69 Å and 4 Sr (2 at 3.13 and 2 at 3.23 Å)", "S5": "1 Mg at 2.38 Å and 4 Sr (2 at 2.95 and 2 at 2.97 Å)"}, "shortest_distances_of_other_pairs_Å": {"Mg–Pu": 3.84, "Sr–Mg": 3.87, "Sr–Pu": 3.93}, "lowest_mixture_of_other_formulas": [{"formula": "SrS", "space_group": "Fm-3m", "share_of_atoms": 0.444, "formation_energy_eV_per_atom": -2.464, "structure_is_from": "the Materials Project"}, {"formula": "MgS", "space_group": "Fm-3m", "share_of_atoms": 0.222, "formation_energy_eV_per_atom": -1.677, "structure_is_from": "the Materials Project"}, {"formula": "Pu3S5", "space_group": "Pnma", "share_of_atoms": 0.222, "formation_energy_eV_per_atom": -2.052, "structure_is_by_analogy": true}, {"formula": "PuS3", "space_group": "P2_1/m", "share_of_atoms": 0.111, "formation_energy_eV_per_atom": -1.395, "structure_is_by_analogy": true}], "energy_above_that_mixture_meV_per_atom": 38}, "notes_on_the_results": {"notes": ["Through its 8 S, Sr1 shares faces with 3 Sr, edges with 3 Sr, 4 Mg and 3 Pu, and corners with 4 Sr and 3 Pu. Through its 8 S, Sr2 shares faces with 3 Sr and 1 Pu, edges with 3 Sr, 2 Mg and 2 Pu, and corners with 4 Sr, 3 Mg and 2 Pu. Through its 5 S, Mg shares edges with 6 Sr and 2 Pu, and corners with 3 Sr, 2 Mg (Mg–S–Mg 115°) and 1 Pu. Through its 6 S, Pu shares a face with 1 Sr, edges with 5 Sr, 2 Mg and 2 Pu, and corners with 5 Sr and 1 Mg.", "The formation energy is relative to fcc Sr (ferromagnetic in r²SCAN, unlike the real metal; the moments lower that metal by about 8 meV per Sr atom), hcp Mg, distorted δ-Pu (not its usual form, antiferromagnetic in r²SCAN, unlike the real metal) and orthorhombic S₈.", "The magnetic order is undecided, since the lowest states are too close to rank with confidence.", "The magnetic order is in doubt, since the runs that ranked the orders may have filled the orbitals differently.", "The band gap is indirect, from Γ to the zone-boundary point k = (0.5, 0.5, 0). Both edges of the gap belong to the majority spin. The least direct gap within one spin lies at the zone-boundary point k = (0, 1, 0). r²SCAN puts the filled 5f levels of plutonium too high and the empty ones too low, so the real gap may be much wider than r²SCAN's. Here k is in the reciprocal axes of the conventional cell."]}, "run_times": {"relaxation_and_ground_state": ["The learned potential PET-OMat, first guess at the structure, which DFT may not use (18 atoms): 11 s on 4 vCPUs (AMD EPYC).", "r²SCAN single point (18 atoms, 24 k-points, spin-polarised): 51 s on 4 vCPUs (AMD EPYC).", "r²SCAN single point, 14 runs (spin-polarised): from 29 s (18 atoms, 81 k-points, light settings) to 4.7 min (36 atoms, 54 k-points) on 16 vCPUs (AMD EPYC), summing to 20 min.", "r²SCAN relaxation, 3 runs (spin-polarised): from 1.8 min (36 atoms, 40 k-points, 2 steps) to 3.7 min (18 atoms, 81 k-points, 14 steps) on 16 vCPUs (AMD EPYC), summing to 9.0 min.", "r²SCAN relaxation (36 atoms, 40 k-points, spin-polarised, 2 steps): 2.9 min on 32 vCPUs (AMD EPYC).", "r²SCAN single point with band energies, 3 runs (18 atoms, spin-polarised): from 32 s (24 k-points, bands at 18 k-points) to 1.8 min (120 k-points, bands at 85 k-points) on 16 vCPUs (AMD EPYC), summing to 3.4 min.", "r²SCAN+SOC single point with band energies, 2 runs (18 atoms, 24 k-points): 99 s (bands at 18 k-points) and 10 min (with a search for the band edges over many further k-points) on 16 vCPUs (AMD EPYC).", "Together these used 13 vCPU-hours."]}}